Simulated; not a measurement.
{"formula": "CdAlCrS4", "space_group": "P4_122", "property": "magnetic ground state among collinear orders", "method": {"name": "r²SCAN", "program": "dft", "known_error": "On insulators without a U in our tests, it told rightly whether a magnet has a net moment or is an antiferromagnet in 124 of 135, missed measured ordered moments by 0.4 μB on average, and gave an order to 9 of 22 that really have none. Its competing phases and elements may have used any of our builds. Put on one zero, their energies agreed within 0.13 meV per atom in nine of ten, but about one magnetic run in fifty ended in another state."}, "notes": ["The moments are spins alone, and a site's is that within a sphere whose radius is about 0.4 of its atom's shortest bond.", "A label such as S2 counts that element's sites, in the structure's order."], "caution": "Some of these results are doubtful; see the notes after them.", "values": {"magnetic_order": "antiferromagnetic", "kind_of_order_is_decided_in_this_method": true, "net_moment_μB_per_formula_unit": 0.0, "site_moments_μB": {"Cr": [2.78, -2.78], "S2": [0.06, -0.06]}, "list_of_orders": [{"order": "the ground state's order (spins opposed in none of the Cr–Cr pairs at 3.64 Å, 3/4 at 6.30 Å and all at 7.28 Å)", "energy_meV_per_magnetic_atom": -5.6}, {"order": "parallel spins", "energy_meV_per_magnetic_atom": 0}, {"order": "spins opposed in half of the Cr–Cr pairs at 3.64 Å, half at 6.30 Å and all at 7.28 Å", "energy_meV_per_magnetic_atom": 12.5}, {"order": "spins opposed in half of the Cr–Cr pairs at 3.64 Å, 3/4 at 6.30 Å and none at 7.28 Å", "energy_meV_per_magnetic_atom": 13.4}, {"order": "spins opposed in all of the Cr–Cr pairs at 3.64 Å, 1/4 at 6.30 Å and all at 7.28 Å", "energy_meV_per_magnetic_atom": 28}]}, "structure": {"cell": {"a": 7.278, "c": 10.28}, "sites": [["Cd", "4c", 0.2522, 0.2522, 0.375], ["Al", "4a", 0, 0.2483, 0], ["Cr", "4b", 0.5, 0.249, 0], ["S", "8d", 0.0277, 0.2495, 0.7645], ["S", "8d", 0.2492, 0.4683, 0.9853]], "relaxed_in": "r²SCAN", "starting_structure": "a calculated one from the Open Quantum Materials Database"}, "ground_state": {"method": "r²SCAN", "program": "dft", "energy_above_hull_meV_per_atom": 6}, "notes_on_the_results": {"notes": ["By their coarse meshes of k-points, the list's energies can be several meV off.", "Spins are parallel out to 3.64 Å, and opposed in 3/4 of the Cr–Cr pairs at 6.30 Å and in all at 7.28 Å. The spins form (110) layers 2.6 Å apart, two up and two down.", "This is the lowest state found from eight collinear starts. The list's distances and energies, per Cr, are from rougher runs with fewer k-points, on the structure relaxed from parallel spins. With the full k-points, and relaxed only where that promised a gain, this state lies 5.5 meV per Cr below parallel spins. Relaxing this order promised next to no gain, so its structure is the one to which the parallel start relaxed. The list leaves out further states, from +13.9 up.", "Without a U, the gap in r²SCAN of a compound with moments on an open d shell can be several times too narrow."]}}